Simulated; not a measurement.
{"formula": "Mg10Si3O14(OH)4", "space_group": "Pnnm", "property": "relaxed structure and ground state", "method": {"name": "optB86b-vdW", "program": "VASP 6.6.1", "in_general": "The crystal is relaxed with density functional theory in VASP, a plane-wave PAW code, using optB86b-vdW, a nonlocal van der Waals functional, with spin. DFT starts from a learned potential's guess (PET-MAD or PET-OMat) where that lies near the starting structure, and from the starting structure too where the guess goes far. A few collinear magnetic orders are tried wherever a moment survives, and the relaxation keeps the starting symmetry unless such an order lowers it. All this is at 0 K, for perfectly ordered crystals, without zero-point energy, spin–orbit coupling or a Hubbard U. VASP gives the energies, forces and stresses, and our own optimiser moves the atoms and the cell, with the stress corrected for the finite cutoff."}, "values": {"volume_Å3_per_atom": 9.02, "density_g_per_cm3": 3.26, "formation_energy_eV_per_atom": -2.638, "band_gap_eV": 5.19, "least_direct_gap_eV": 5.19, "magnetic_order": "none"}, "structure": {"cell": {"a": 5.128, "b": 14.04, "c": 8.768}, "sites": [["Mg", "4e", 0, 0, 0.3414], ["Mg", "4f", 0, 0.5, 0.3219], ["Mg", "4g", 0.332, 0.1742, 0], ["Mg", "8h", 0.1581, 0.8232, 0.176], ["H", "8h", 0.0793, 0.1903, 0.398], ["Si", "2a", 0, 0, 0], ["Si", "4g", 0.0145, 0.3764, 0], ["O", "4g", 0.0077, 0.2583, 0], ["O", "4g", 0.2947, 0.5861, 0], ["O", "4g", 0.3051, 0.9208, 0], ["O", "8h", 0.0186, 0.247, 0.3414], ["O", "8h", 0.1451, 0.0735, 0.1456], ["O", "8h", 0.1682, 0.4138, 0.157]], "relaxed_in": "optB86b-vdW", "starting_structure": "a published one from the Crystallography Open Database, whose coordinates are uncertain", "before_relaxation": {"space_group": "Pnn2", "cell": {"a": 5.109, "b": 14.024, "c": 8.733}, "sites": [["Mg", "2a", 0, 0, 0], ["Mg", "2a", 0, 0, 0.317], ["Mg", "2b", 0, 0.5, 0.3339], ["Mg", "2b", 0, 0.5, 0.9755], ["Mg", "4c", 0.1539, 0.176, 0.8383], ["Mg", "4c", 0.1642, 0.1775, 0.4873], ["Mg", "4c", 0.1721, 0.3269, 0.1572], ["H", "4c", 0.1, 0.8, 0.0625], ["H", "4c", 0.18, 0.73, 0.2125], ["Si", "2a", 0, 0, 0.6548], ["Si", "4c", 0.0141, 0.6234, 0.6574], ["O", "4c", 0.0048, 0.7402, 0.6555], ["O", "4c", 0.012, 0.7552, 0.0005], ["O", "4c", 0.022, 0.7505, 0.3174], ["O", "4c", 0.144, 0.924, 0.5094], ["O", "4c", 0.147, 0.9298, 0.8006], ["O", "4c", 0.153, 0.5855, 0.5026], ["O", "4c", 0.185, 0.5889, 0.8146], ["O", "4c", 0.1931, 0.5783, 0.1575], ["O", "4c", 0.2088, 0.9153, 0.1689]]}}, "measured": ["Measured at an unlisted temperature: a = 5.089 Å, b = 13.968 Å and c = 8.696 Å (Pacalo and Parise, American Mineralogist 77, 681, 1992; COD 9001445). That crystal was made under high pressure. The relaxed volume is 2.1% larger. In the measured cell, the relaxed fractional coordinates put every atom but H within 0.02 Å of its measured place, and every H within 0.12 Å. A measured place of H is often rough, above all where it was found with X-rays, which hardly see H and put it too near the atom that it is bonded to.", "The calculation began from the structure of COD 9007379 (Koch-Müller et al., Physics and Chemistry of Minerals, 2005)."], "notes_on_the_results": {"notes": ["Relaxed Mg₁₀Si₃O₁₄(OH)₄: space group Pnnm, 70 atoms in the primitive cell, 9.02 Å³ per atom, 3.26 g/cm³", "The crystal began in space group Pnn2 with 70 atoms in the primitive cell, and ended within 0.03 Å of this higher symmetry.", "Neighbours: Mg1, Mg2 and Mg3 have 6 O at 2.02 to 2.29 Å [MgO₆ octahedron, uneven bonds, angles 73 to 100°]. Mg4 has 6 O at 1.97 to 2.20 Å [MgO₆ octahedron, uneven bonds, angles 75 to 100°]. H has 1 O at 0.99 Å, and faces 1 O at 1.83 Å (O–H···O 178°). Si1 has 6 O (4 at 1.80 and 2 at 1.92 Å) [SiO₆ octahedron]. Si2 has 4 O (1 at 1.66 and 3 at 1.67 Å) [SiO₄ tetrahedron]. O1 and O6 have 1 Si at 1.66 to 1.67 Å and 3 Mg at 2.04 to 2.13 Å. O2 has 1 Si at 1.67 Å and 2 Mg at 2.12 Å. O3 has 1 Si at 1.92 Å and 5 Mg (2 at 2.16, 2 at 2.20 and 1 at 2.29 Å). O4 has 1 H at 0.99 Å and 3 Mg (1 at 1.97, 1 at 1.98 and 1 at 2.02 Å). O5 has 1 Si at 1.80 Å and 4 Mg (1 at 2.11, 1 at 2.13 and 2 at 2.14 Å). The shortest Mg–Mg distance is 2.78 Å, Mg–Si 2.98 Å and Si–Si 3.47 Å.", "DFT ends in this structure both from the starting structure and from a learned potential's guess.", "Formation energy: −2.638 eV per atom, from hcp Mg (space group P6_3/mmc), H₂ molecules, Si (space group Fd-3m) and O₂ molecules.", "Magnetism: no moments survive from a start with parallel spins.", "Band gap (optB86b-vdW): 5.19 eV, direct, at Γ."]}, "run_times": {"this_calculation": ["The learned potential PET-MAD, first guess at the structure, which DFT may not use (70 atoms): 20 s on 4 vCPUs (AMD EPYC).", "VASP, optB86b-vdW single point, 2 runs (70 atoms, 12 k-points, spin-polarised, light settings): 6.4 to 7.7 min each on 32 vCPUs.", "The learned potential PET-OMat, finite-difference Hessian to precondition DFT's relaxation, 3 runs (70 atoms): 23 to 33 s each on 4 vCPUs, summing to 84 s.", "VASP, optB86b-vdW relaxation, 3 runs (70 atoms): from 16 min (36 k-points, 3 steps) to 40 min (6 k-points, 17 steps) on 32 vCPUs (AMD EPYC), summing to 94 min.", "VASP, optB86b-vdW single point with band energies (70 atoms, 16 k-points, bands at 51 k-points): 16 min on 32 vCPUs (AMD EPYC).", "Together these used 67 vCPU-hours."]}}